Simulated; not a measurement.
{"formula": "Tl2MnUTe4", "space_group": "P2/m", "property": "electric field gradients and quadrupole couplings", "method": {"name": "r²SCAN+rVV10", "program": "dft", "known_error": "In our tests on 74 crystals, none a known magnet or with a U, 83 quadrupole couplings lay typically 10% from the measured ones, but small ones can be far off, and in four salts with nearly degenerate d orbitals Fe's Mössbauer splittings were mostly 1.6 to 3 times too large."}, "notes": ["The gradients are for atoms at rest. Vzz is the tensor's principal value of largest size. A coupling is the size of eQVzz/h, for the isotope's tabulated quadrupole moment Q (Stone, IAEA, INDC(NDS)-0833, 2021). A site's number counts its element's sites in the structure's order.", "Spin–orbit coupling is left out, which can move the gradients at and beside Tl, U and Te. In our tests it moved some heavy elements' by next to nothing, and Bi's in Bi₂Se₃ by over half.", "We haven't compared a gradient at Tl1 and Tl2 with measurement, so the known error doesn't cover it.", "The gradients are those of the magnetic state, whose order, uneven filling of the orbitals or slight distortion can give a site a gradient or an asymmetry that the structure's symmetry forbids. Where it makes a site's atoms differ, the largest is given. An NQR line leaves out the hyperfine field of that order, which would split it.", "The remaining notes are on the crystal's structure and ground state.", "A partly filled 5f shell has several states in r²SCAN, and a calculation can end in one that is up to 0.1 eV per atom above the lowest, with another gap and another ranking of the magnetic orders. In our tests, r²SCAN's volumes for metals with moments on uranium ran from 4% too small to 7% too large.", "DFT can miss strong correlation in the 5f bands of uranium, so the real states at the Fermi level may be quite different.", "r²SCAN+rVV10 can give a metal moments that are too large, or that the real one lacks, and can choose the wrong order."], "caution": "Some of these results are doubtful; see the notes after them.", "structure": {"cell": {"a": 7.405, "b": 4.341, "c": 8.463, "beta": 107.24}, "sites": [["Tl", "1a", 0, 0, 0], ["Tl", "1e", 0.5, 0.5, 0], ["Mn", "1f", 0, 0.5, 0.5], ["U", "1g", 0.5, 0, 0.5], ["Te", "2m", 0.2234, 0, 0.7025], ["Te", "2n", 0.2547, 0.5, 0.2843]], "relaxed_in": "r²SCAN+rVV10", "starting_structure": "a calculated one from the Alexandria database"}, "values": {"sites": {"Tl1": {"Vzz_1e21_V_per_m2": -5.74, "asymmetry": 0.26}, "Tl2": {"Vzz_1e21_V_per_m2": -4.06, "asymmetry": 0.66}, "Mn": {"Vzz_1e21_V_per_m2": 1.37, "asymmetry": 0.32, "Vzz_axis": "towards a neighbouring Te", "isotope": "55Mn", "quadrupole_coupling_size_MHz": 10.9, "highest_NQR_line_MHz": 3.21}, "U": {"Vzz_1e21_V_per_m2": null}, "Te1": {"Vzz_1e21_V_per_m2": -9.34, "asymmetry": 0.57}, "Te2": {"Vzz_1e21_V_per_m2": 10.8, "asymmetry": 0.27}}}, "ground_state": {"method": "r²SCAN+rVV10", "program": "dft", "energy_above_hull_meV_per_atom": 27, "magnetic_order": "ferromagnetic", "kind_of_order_is_decided_in_this_method": false}, "notes_on_the_results": {"notes": ["In 10²¹ V/m², Vzz comes out as +7.28 (asymmetry 0.86) at U. That isn't given as a value, since the f shell may be partly filled, and this calculation can't be relied on for which of its orbitals are filled.", "By Löwdin's projections, Mn's d orbitals hold 5.36 electrons, and dxy + dx²−y² − (dxz + dyz)/2 − dz² is +0.01, with z along the axis of Vzz. These counts move charge from anions to cations, so they compare only between sites with like neighbours, and to about 0.03 electron. A positive imbalance makes Vzz more positive, but uneven p orbitals, which aren't counted, often outweigh it.", "At Tl1, Tl2, Te1 and Te2, a coarser mesh of k-points may change the gradient by up to a quarter, or by 0.04 × 10²¹ V/m² where it is small.", "Where the asymmetry is near 1, Vzz's sign and axis say little.", "The remaining notes are on the crystal's structure and ground state.", "The ground state's moments on uranium are the spins alone, without the orbital moments that spin–orbit coupling brings. The real moments on uranium, and their order, may be quite different, and in many such metals they vanish.", "The magnetic order is undecided, since the lowest states are too close to rank with confidence."]}, "run_times": {"this_property": ["r²SCAN+rVV10 single point with electric field gradients, 2 runs (8 atoms, spin-polarised): 2.9 min (756 k-points) and 7.3 min (1,560 k-points) on 16 vCPUs (Intel Xeon).", "r²SCAN+rVV10 single point (8 atoms, 400 k-points, spin-polarised): 2.4 min on 16 vCPUs (Intel Xeon).", "Together these used 3.4 vCPU-hours."]}}